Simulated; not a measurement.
{"title": "A matched pair for the selective deposition of Al₂O₃: AlEt₃, with aniline as the inhibitor, on Ru(0001) and on SiO₂", "precursor": "AlEt₃ [triethylaluminium]", "inhibitor": "aniline", "co-reactant": "H₂O [water]", "series": ["Selective deposition: AlEt₃ [triethylaluminium], after aniline, on two surfaces. The first is each member in turn, and the second is amorphous SiO₂ with 4.1 OH per nm²", "Selective deposition: each precursor, after aniline, on two surfaces. The first is bare Ru(0001), and the second is amorphous SiO₂ with 4.1 OH per nm²"], "method": "Plane-wave PAW DFT, on periodic slabs. Learned potentials quenched any glass and proposed the poses and paths, and r²SCAN+rVV10 refined the lowest, so it gives the structures, bond lengths and charges. The other functionals' energies are single points on those structures, with hybrids only where the slab has a gap. A lower pose or path may exist, and only a few sorts of first reaction were searched. On a layer those were up to three sorts at what is left of the surface, and one attack on the inhibitor.", "known_errors": "Such calculations failed our test of whether they predict a measured selectivity. A kinetic rule, which we fixed beforehand, turned their energies into a call of growth on one surface, on the other, or with no selectivity. It was right for 22 of 50 published cases (44%), where always saying “no selectivity” is right for 25. Of the 25 selective cases it got 6 and had 3 backwards, and it called 9 of the other 25 selective. Where all the functionals agreed it was right for 19 of 38. On 24 further cases it got 11, as does that same guess. This tests the slabs, the energies and that rule together, and says nothing of any one energy's accuracy. The simpler comparisons of rates that are given here weren't tested themselves, and neither they nor the methods' agreement should be read as a forecast of whether or where a film grows. Each surface is one small, ideal patch, which is taken to stay as it is. A rate is that of the most reactive site that was found, however scarce, so a face with few such sites can seem as reactive as one with many. Steps, grain boundaries, dirt, later reactions, the precursor's decomposition in the gas and the growth of nuclei are left out, so a ratio of first steps' rates isn't a film's selectivity. This method's transition states missed our check against measurements: r²SCAN+rVV10 put 18 of 19, mostly of small molecules on silicon and metals, lower against the gas than experiments do, and was off by 0.38 eV on average (76% of their mean size, or 3.7 decades in a rate at 250 °C), and rev-vdW-DF2 by 0.30 eV (59%). A second check judged r²SCAN+rVV10's mean errors by pass marks that we fixed beforehand. Its measurements are mostly of small molecules, and its desorptions mostly of weakly bound ones, near 200 K. The 55 free-energy barriers to desorption from metals were 22% off, mostly too high, which passes, but is no better than guessing one value for all (rev-vdW-DF2 was 30% off, mostly too low, and misses). Without Au and Ag r²SCAN+rVV10's error is 32%, which would miss. The 31 on bare oxides and graphite were 18% off, which passes (rev-vdW-DF2 was 29% off, and misses). The 20 prefactors of desorption were 1.5 decades off, mostly too high, which only just passes, but is no better than guessing one value for all. The 16 free-energy barriers to a first reaction on metals were 26% off, mostly too low, which misses (rev-vdW-DF2 was 26% off, mostly too low, and misses). The 14 free-energy barriers to a layer's decomposition on metals were 51% off, mostly too high, which misses, and is no better than guessing one value for all (rev-vdW-DF2 was 50% off, and misses). The worst was four times too high, in a perfect layer that left its fragments no free site, and 3 more layers gave no value. The 10 chances that a precursor reacts at a collision were 4.2 decades off, too high in 8, which misses, and is no better than guessing one value for all (rev-vdW-DF2 was 4.0 decades off, too high in 8, and misses). About half of those references are our estimates from the dose that saturates a face, whereas the calculation is for its best site. The 12 chances that H₂ or CH₄ reacts at a collision with a metal were 1.6 decades off, too high in 12, which passes (rev-vdW-DF2 was 1.0 decades off, too high in 10, and passes). The 43 full layers' densities were 27% off, which misses. On metals the outcome was right for 42 of 43 molecules that react on heating, and 18 of 27 that leave whole, which misses. Another 5 of its slowest cases hadn't ended. No rate was checked for a precursor of Mo, Ru or Hf, on a native oxide, or for any precursor on a layer. The SiO₂ slab isn't in its lowest form. The values here count from the slab as it was prepared, unless they say otherwise.", "definitions": "Energies are electronic ones, in eV, with no zero-point term. A binding energy, a top and a reaction energy count from the surface and the molecule apart, and are negative where they lie lower. A reaction's top is its highest saddle, or what stands in for one, and its products may lie higher still. Its barrier is that top above the whole molecule's bound state, as it's given. No barrier was searched between that state and the gas or a path's start, so the desorption barrier is taken as the binding's size. A reaction's values are those of the site where its path was followed, and its product may lie lower at another. A table of the fastest reaction's rates takes each method's own fastest at each temperature. But on a layer each reaction's way in from the gas was followed too, and gives the top where it's the harder step. A layer's loss counts from the intact layer, with any co-reactant apart. It's that of one of the better-held molecules, so a weaker one may go sooner, and the last ones later. A method that has no value for it is given r²SCAN+rVV10's in the fates. Those and the uptakes are a freshly dosed layer's, before any co-reactant. A star marks what is bound to the surface, and ·H a molecule or ligand that has taken up a hydrogen.", "rates": {"about": "Rates are by transition-state theory, from each named method's energies on r²SCAN+rVV10's structures, with a value for each temperature. The spread is the range of the methods' logarithms. rev-vdW-DF2 and optB88-vdW are close kin, so their agreement shows little. Gases are ideal, with their translation, rigid rotation, symmetry number and spin. Calculated vibrations are r²SCAN+rVV10's harmonic ones, of the whole molecule and of the surface's light atoms that it engages. A small imaginary one counts as real, and any under 50 cm⁻¹ is raised to that. Estimated vibrations come from a rule of ours, which turns a gas's rigid motions into soft vibrations and is fitted to calculated ones, so their prefactors are only typical ones. On 919 calculated states, most of them outside that fit, it misses the free energy's thermal part by 12% on average (about 13-fold in a rate at 280 °C), and by far more with bulky ligands, so it's shifted to match a like calculated state where there is one. For a bulky precursor that is bonded or reacting on an insulator's layer, that shift instead comes from fits of ours to how tightly its structure is held, made on about 4,000 calculated states. With each face left out in turn, they miss those states' thermal part by 5% on average (about threefold in a rate at 250 °C). They're less sure in the most crowded states, and at a top that is no saddle. On a conductor's layer the same fits are used, and are less sure, since they were made on insulators. They're corrected there by half of their mean miss on the clean face, for that precursor or else for others. Every site is taken to cover 0.2 nm², to match the calculated one, to ignore its neighbours and to trap each molecule that strikes it while it's empty. Desorption follows from that by detailed balance. “At once” marks a constant over kT/h, about 10¹³ s⁻¹, where this theory fails and no spread is given. A reaction's rate is how fast an unreacted site is converted for good, if that were its only reaction. A product can fall back until its by-product leaves, or until a further step uses it up, which is assumed to take a second. Only the time that a site spends unreacted is counted, so a rate can exceed that step's. A reaction with no barrier, whose product lies below the bound molecule, is taken straight from the gas, with no wait as that molecule, so its rate is an upper limit. A layer's group that leaves as a molecule counts as lost only once it's in the gas. An H atom that splits off an arriving molecule on a metal is assumed not to return. The rate includes the wait for a molecule, so it can't exceed the collisions, and methods that all reach that limit may still differ on the barrier. Tunnelling, other conformers and a weakly bound molecule's free gliding are left out, so the spread isn't the whole error. These are single steps on an ideal face, and not rates of growth.", "celsius": [150, 250, 350], "pressures_Pa": {"precursor": 10, "inhibitor": 100, "co-reactant": 100}}, "surfaces": {"Ru(0001)": {"is": "bare Ru(0001)", "work_function_eV": {"r²SCAN+rVV10": 5.15}}, "SiO₂": {"is": "amorphous SiO₂ with 4.1 OH per nm²", "note": "This is one patch of 1.5 nm² of one glass, whose sites differ from each other and from other patches'. It has strained small rings, and hollows about 5 Å deep.", "slab's_band_edges_from_the_vacuum_eV": {"r²SCAN+rVV10": {"highest_filled": -8.15, "lowest_empty": -1.93}, "HSE06-D3(BJ)": {"highest_filled": -9.09, "lowest_empty": -1.75}}}}, "precursor_on_the_clean_surfaces": {"Ru(0001)": {"whole_molecule": {"held_by": "3 bonds between its Al and the face's Ru and 2 bonds between its C and the face's Ru", "shortest_distances_Å": {"its Al to the face's Ru": 2.51, "its C to the face's Ru": 2.24}, "its_most_stretched_bond": "Al–C, by 19%", "bader_charge_of_the_bound_molecule_e": 0.54, "binding_energy_eV": {"r²SCAN+rVV10": -2.96, "rev-vdW-DF2": -2.44, "optB88-vdW": -2.32, "spread": "0.64 eV (22%)"}, "vibrations": "calculated", "desorption": {"log10_prefactor_per_second_at_250_C": 19.5, "log10_rate_constant_per_second": {"r²SCAN+rVV10": [-15.7, -9.0, -4.4], "rev-vdW-DF2": [-9.5, -4.0, -0.2], "optB88-vdW": [-8.1, -2.8, 0.8], "spread": [7.6, 6.2, 5.2]}}}, "fastest_reaction_by_r²SCAN+rVV10_at_250_C": {"equation": "AlEt₃ → AlEt₂* + Et*", "doubts": ["Some of these results are doubtful; see the notes after them."], "sort": "scission of its Al–Et bond", "bader_charge_of_the_gas's_atoms_at_its_end_e": 0.58, "reaction_energy_eV": {"r²SCAN+rVV10": -3.29, "rev-vdW-DF2": -2.8, "optB88-vdW": -2.54, "spread": "0.75 eV (23%)"}, "vibrations": "calculated", "notes_on_the_results": {"doubts": ["No barrier was found on the path to its product, so its rate is an upper limit.", "In its product's settled form a further bond (Al–C) is 42% longer than in the gas, and so has all but parted.", "Its reaction energy is that of a lower form of the product, to which no way was calculated."]}}, "other_reactions": [{"equation": "AlEt₃ → AlC₄H₉* + C₂H₅* + H*, in which further bonds part too", "doubts": ["Some of these results are doubtful; see the notes after them."], "r²SCAN+rVV10": {"reaction_energy_eV": -3.78}, "notes_on_the_results": {"doubts": ["No path was found.", "Bonds other than its own changed too, and the energies include that.", "On its path the molecule comes near its periodic image, so the values include that contact."]}}]}, "SiO₂": {"cell": "1.45 nm², 101 atoms before the gas, 1×1 k-points and 540 eV", "whole_molecule": {"held_by": "1 bond between its Al and the face's O", "shortest_distances_Å": {"its Al to the face's O": 1.97}, "bader_charge_of_the_bound_molecule_e": 0.06, "binding_energy_eV": {"r²SCAN+rVV10": -1.25, "rev-vdW-DF2": -1.03, "optB88-vdW": -1.23, "HSE06-D3(BJ)": -1.24, "ωB97M-V": -1.19, "spread": "0.22 eV (18%)"}, "vibrations": "calculated", "desorption": {"log10_prefactor_per_second_at_250_C": 19.8, "log10_rate_constant_per_second": {"r²SCAN+rVV10": [6.0, 8.6, 10.4], "rev-vdW-DF2": [8.5, 10.7, 12.1], "optB88-vdW": [6.2, 8.8, 10.6], "HSE06-D3(BJ)": [6.1, 8.7, 10.5], "ωB97M-V": [6.7, 9.2, 10.9], "spread": [2.5, 2.1, 1.7]}}}, "fastest_reaction_by_r²SCAN+rVV10_at_250_C": {"equation": "O–H* + AlEt₃ → O–AlEt₂* + C₂H₆", "sort": "exchange of its Et with the face's O–H", "lengths_at_its_top_Å": {"O–H, parting": 1.13, "Al–C, parting": 2.09, "H–C, forming": 1.54, "Al–O, forming": 2.93}, "reaction_energy_with_the_by_product_in_the_gas_eV": {"r²SCAN+rVV10": -2.68, "rev-vdW-DF2": -2.56, "optB88-vdW": -2.77, "HSE06-D3(BJ)": -2.71, "ωB97M-V": -2.66, "spread": "0.21 eV (8%)"}, "the_same_with_the_product_settled_to_a_lower_form_which_the_rates_do_not_use_eV": {"r²SCAN+rVV10": -2.95, "rev-vdW-DF2": -2.71, "optB88-vdW": -2.92, "HSE06-D3(BJ)": -2.88, "ωB97M-V": -2.91, "spread": "0.24 eV (8%)"}, "desorption_barrier_of_the_by_product_eV": {"r²SCAN+rVV10": 0.27, "rev-vdW-DF2": 0.23, "optB88-vdW": 0.3, "HSE06-D3(BJ)": 0.27, "ωB97M-V": 0.26, "spread": "0.07 eV (26%)"}, "vibrations": "calculated", "log10_prefactor_per_second_at_250_C": 13.3}}}, "inhibitor_on_the_clean_surfaces": {"Ru(0001)": {"whole_molecule": {"held_by": "3 bonds between its C and the face's Ru and 1 bond between its N and the face's Ru", "shortest_distances_Å": {"its C to the face's Ru": 2.15, "its N to the face's Ru": 2.21}, "its_most_stretched_bond": "C–C, by 4%", "bader_charge_of_the_bound_molecule_e": -0.29, "binding_energy_eV": {"r²SCAN+rVV10": -3.48, "rev-vdW-DF2": -3.03, "optB88-vdW": -2.75, "spread": "0.73 eV (21%)"}, "vibrations": "calculated", "desorption": {"log10_prefactor_per_second_at_250_C": 19.0, "log10_rate_constant_per_second": {"r²SCAN+rVV10": [-22.2, -14.3, -8.9], "rev-vdW-DF2": [-16.8, -10.0, -5.3], "optB88-vdW": [-13.5, -7.2, -3.0], "spread": [8.7, 7.1, 5.9]}}}, "fastest_reaction_by_r²SCAN+rVV10_at_250_C": {"equation": "aniline → NHPh* + H*, by N–H scission", "doubts": ["Some of these results are doubtful; see the notes after them."], "sort": "scission of its N–H bond", "lengths_at_its_top_Å": {"N–H, parting": 1.45}, "bader_charge_of_the_gas's_atoms_at_its_end_e": -1.01, "reaction_energy_eV": {"r²SCAN+rVV10": -3.47, "rev-vdW-DF2": -3.03, "optB88-vdW": -2.73, "spread": "0.74 eV (21%)"}, "vibrations": "calculated and estimated", "log10_prefactor_per_second_at_250_C": 13.3, "notes_on_the_results": {"doubts": ["By r²SCAN+rVV10 at 250 °C its H could return within a second, so its rate holds only if that H is carried off.", "Its reaction energy is that of a lower form of the product, to which no way was calculated."]}}, "other_reactions": [{"equation": "aniline → C₆H₆N* + H*, by C–H scission", "r²SCAN+rVV10": {"reaction_energy_eV": -3.14}}]}, "SiO₂": {"cell": "1.45 nm², 101 atoms before the gas, 1×1 k-points and 540 eV", "whole_molecule": {"held_by": "1 hydrogen bond between its N and the face's H", "shortest_distances_Å": {"its N to the face's H": 1.73}, "bader_charge_of_the_bound_molecule_e": 0.11, "binding_energy_eV": {"r²SCAN+rVV10": -1.13, "rev-vdW-DF2": -1.03, "optB88-vdW": -1.3, "HSE06-D3(BJ)": -1.16, "ωB97M-V": -1.17, "spread": "0.27 eV (24%)"}, "vibrations": "calculated", "desorption": {"log10_prefactor_per_second_at_250_C": 17.4, "log10_rate_constant_per_second": {"r²SCAN+rVV10": [5.1, 7.5, 9.0], "rev-vdW-DF2": [6.3, 8.5, 9.9], "optB88-vdW": [3.1, 5.8, 7.7], "HSE06-D3(BJ)": [4.7, 7.2, 8.8], "ωB97M-V": [4.7, 7.1, 8.7], "spread": [3.2, 2.7, 2.2]}}}, "fastest_reaction_by_r²SCAN+rVV10_at_250_C": {"equation": "OH* + aniline → NHPh* + H₂O", "doubts": ["Some of these results are doubtful; see the notes after them."], "sort": "condensation of its N–H with the face's O–H group", "lengths_at_its_top_Å": {"N–H, parting": 1.34, "O–H, parting": 1.34, "Si–N, forming": 1.85, "H–O, forming": 1.18}, "desorption_barrier_of_the_by_product_eV": {"r²SCAN+rVV10": 0.5, "rev-vdW-DF2": 0.38, "optB88-vdW": 0.46, "HSE06-D3(BJ)": 0.39, "ωB97M-V": 0.47, "spread": "0.12 eV (24%)"}, "vibrations": "calculated", "log10_prefactor_per_second_at_250_C": 11.8, "notes_on_the_results": {"doubts": ["An approximate top stands in for its transition state, so its rate is rough.", "Its top is a saddle that a separate search of ours found, and wasn't converged again here."]}}, "other_reactions": [{"equation": "aniline → NHPh* + H*, by N–H scission, opening one of the face's Si–O bonds", "r²SCAN+rVV10": {"reaction_energy_eV": -0.46}, "notes_on_the_results": {"doubts": ["At 250 °C its product mostly falls back."]}}]}}, "inhibitor_layers": {"Ru(0001)": {"form": "a layer of C₆H₆N from aniline, held by N–Ru and C–Ru bonds (aniline → C₆H₆N* + ½ H₂)", "molecules_in_the_cell": 3, "molecules_per_nm2": 1.9, "height_Å": 2.6, "bonds_to_the_face": {"N–Ru": {"for_each_molecule": 1.0, "mean_Å": 2.14}, "C–Ru": {"for_each_molecule": 4.7, "mean_Å": 2.28}}, "share_of_the_face_hidden_from_above": 0.74, "widest_opening_from_above_Å": 3.6, "widest_opening_with_one_missing_Å": 6.8, "energy_of_adding_the_first_eV": {"r²SCAN+rVV10": -2.85, "rev-vdW-DF2": -2.47, "optB88-vdW": -2.26, "spread": "0.59 eV (21%)"}, "loss_by_H₂O": {"equation": "C₆H₆N* + H₂O → aniline + OH*", "doubts": ["Some of these results are doubtful; see the notes after them."], "note": "In r²SCAN+rVV10 its top is crossed far faster than this, and the rate is set by the escape of what leaves.", "reaction_energy_with_the_by_product_adsorbed_eV": {"rev-vdW-DF2": -0.86, "optB88-vdW": -0.87}, "reaction_energy_with_the_by_product_in_the_gas_eV": {"r²SCAN+rVV10": 2.12, "rev-vdW-DF2": 1.84, "optB88-vdW": 1.59, "spread": "0.53 eV (25%)"}, "the_same_with_the_product_settled_to_a_lower_form_which_the_rates_do_not_use_eV": {"r²SCAN+rVV10": 1.93, "rev-vdW-DF2": 1.71, "optB88-vdW": 1.5, "spread": "0.43 eV (22%)"}, "vibrations": "calculated", "notes_on_the_results": {"doubts": ["The layer is crowded, in that its weakest molecule gains 0.5 eV less than a lone one in r²SCAN+rVV10. Any one molecule's loss can relieve that, so a fast loss may only thin the layer."]}}}, "SiO₂": {"form": "a layer of C₆H₆N from aniline, held by N–Si bonds, in place of some of the face's OH (aniline + OH* → C₆H₆N* + H₂O)", "molecules_in_the_cell": 5, "molecules_per_nm2": 3.4, "height_Å": 3.9, "bonds_to_the_face": {"N–Si": {"mean_Å": 1.7}}, "hydrogen_bonds": {"the face's O–H to its N": {"for_each_molecule": 0.2, "mean_Å": 1.78}, "its N–H to the face's O": {"for_each_molecule": 0.2, "mean_Å": 2.17}}, "share_of_the_face_hidden_from_above": 0.81, "widest_opening_from_above_Å": 3.2, "widest_opening_with_one_missing_Å": 4.3, "energy_of_adding_the_first_eV": {"r²SCAN+rVV10": 0.11, "rev-vdW-DF2": 0.12, "optB88-vdW": -0.07, "HSE06-D3(BJ)": -0.05, "ωB97M-V": 0.0, "spread": "0.19 eV (173%)"}, "notes_on_the_results": {"doubts": ["By r²SCAN+rVV10 this form wouldn't be taken up in 100 s at 100 Pa and then stay for a second, between 100 and 300 °C, so the layer may not form.", "At 200 °C, with the inhibitor at 100 Pa and what it gives off at 0.1 Pa, this layer's free energy is about 0.4 eV a cell above that of a layer of 1 molecule, by r²SCAN+rVV10 and a lone molecule's thermal terms. So it would fill only with more of the inhibitor, or less of that gas."]}}}, "precursor_on_a_full_layer": {"Ru(0001)": {"cell": "1.57 nm², with 139 atoms in the slab and its layer, 2×2 k-points and a cutoff of 510 eV", "not_searched": ["The clean face's reaction AlEt₃ → AlC₄H₉* + C₂H₅* + H*, in which further bonds part too wasn't searched here."], "whole_molecule": {"held_by": "bonding of its Al to an inhibitor's N", "shortest_distances_Å": {"its Al to an inhibitor's N": 1.99}, "height_of_its_Al_above_the_undisturbed_layer's_highest_heavy_atom_Å": 1.6, "bader_charge_of_the_bound_molecule_e": 0.03, "binding_energy_eV": {"r²SCAN+rVV10": -1.88, "rev-vdW-DF2": -1.59, "optB88-vdW": -1.79, "spread": "0.29 eV (15%)"}, "vibrations": "estimated", "desorption": {"log10_prefactor_per_second_at_250_C": 19.5, "log10_rate_constant_per_second": {"r²SCAN+rVV10": [-2.3, 1.9, 4.7], "rev-vdW-DF2": [1.2, 4.7, 7.1], "optB88-vdW": [-1.2, 2.7, 5.4], "spread": [3.5, 2.8, 2.4]}}}, "other_reactions": [{"equation": "[C₆H₅N]H* + AlEt₃ → [C₆H₅N]AlEt₂* + C₂H₆, where the inhibitor's group is in square brackets", "doubts": ["Its way in between the inhibitors wasn't followed all the way from the gas, and may have a higher point."], "r²SCAN+rVV10": {"reaction_energy_with_the_by_product_in_the_gas_eV": -2.56}}]}, "SiO₂": "It wasn't calculated, since this layer isn't shown to stay at any of these temperatures, by any of the methods."}, "precursor_on_a_layer_with_one_molecule_missing": {"Ru(0001)": {"cell": "1.57 nm², with 126 atoms in the slab and its layer, 2×2 k-points and a cutoff of 510 eV", "not_searched": ["No further reaction was searched, since in the learned potential the precursor reacts freely with the face itself."], "whole_molecule": {"held_by": "bonding of its Al to the face's Ru and bonding of its C to the face's Ru", "shortest_distances_Å": {"its Al to the face's Ru": 2.5}, "height_of_its_Al_above_the_undisturbed_layer's_highest_heavy_atom_Å": -0.2, "bader_charge_of_the_bound_molecule_e": 0.44, "binding_energy_eV": {"r²SCAN+rVV10": -2.7, "rev-vdW-DF2": -2.21, "optB88-vdW": -2.16, "spread": "0.54 eV (20%)"}, "vibrations": "estimated", "desorption": {"log10_prefactor_per_second_at_250_C": 20.2, "log10_rate_constant_per_second": {"r²SCAN+rVV10": [-11.3, -5.2, -1.2], "rev-vdW-DF2": [-5.4, -0.5, 2.8], "optB88-vdW": [-4.9, -0.1, 3.2], "spread": [6.4, 5.1, 4.4]}}}, "fastest_reaction_by_r²SCAN+rVV10_at_250_C": {"equation": "AlEt₃ → AlEt₂* + Et*", "doubts": ["Some of these results are doubtful; see the notes after them."], "sort": "scission of its Al–Et bond", "lengths_at_its_top_Å": {"Al–C, parting": 3.67}, "reaction_energy_eV": {"r²SCAN+rVV10": -2.89, "rev-vdW-DF2": -2.44, "optB88-vdW": -2.37, "spread": "0.52 eV (18%)"}, "vibrations": "estimated", "notes_on_the_results": {"doubts": ["By r²SCAN+rVV10 at 250 °C its product mostly falls back, so its rate rests on the assumed further step, and would be higher if that is quicker, as when its parts move apart on the metal or one of them desorbs.", "Its saddle wasn't followed down to the reactants and the products."]}}}, "SiO₂": "It wasn't calculated, since this layer isn't shown to stay at any of these temperatures, by any of the methods."}, "comparison": {"about": "These are calculated steps on ideal slabs, and no forecast of whether or where a film grows, even where the methods agree. A rule that we built on such steps called 22 of 50 published cases of selective deposition rightly (44%), where always saying “no selectivity” gets 25. What follows comes from the same states as the rates above. The precursor's uptake is how often an empty site gains it for at least a second. Where the bound molecule stays that long, every collision is assumed to count, less any that a calculated saddle before that state turns back. Otherwise it's the collisions times the chance of its likeliest reaction that leaves its central atom there. It has a range where a product can fall back or carry that atom off, or where the whole molecule, if it ignored its neighbours, would fill most sites but leaves within a second, as the further step that uses that state up takes a second or no time. Where r²SCAN+rVV10 has a by-product leave within that second, its calculated exit is the further step, and gives no range. By our own criterion the inhibitor stays where a lone molecule takes the layer's form within 100 s at 100 Pa, and then can't return to the gas within a second. A form that loses an H to a metal, or an acidic one to a bare metallic nitride's N or a metal's adsorbed O (whose hop to the metal is assumed), stays instead unless it's over 0.2 eV uphill in free energy, with that H adsorbed or gone as H₂ at 0.1 Pa, and always where we lack the H's energy. The layer is then taken to be complete, unless heat removes one of its molecules, or takes one over the top of a scission on a metal (other than a β hydrogen's), within a second, which may only thin it, and the precursor then has no rate. Nor has it where a form that wouldn't last crosses such a top, or loses one of two fragments other than H, sooner than it returns to the gas. Otherwise, where no form stays the surface is taken to be clean, though a few molecules may still break there, and where only another form does, whose layer wasn't calculated, the precursor has no rate. A layer is full by our own cut-off on what a further molecule gains, and a missing molecule's site is as it was before the inhibitor came. Further bonds, cross-links and reactions of a molecule's leftover ligands are left out, and only a few sorts of loss were searched. A form that has given off a by-product is assumed not to return, though on a hydroxylated oxide it might, by taking a neighbouring OH's proton.", "the_inhibitor's_fate": {"Ru(0001)": {"note": "These leave out its decomposition, which has no calculated rate.", "r²SCAN+rVV10": ["stays unless it decomposes", "stays unless it decomposes", "stays unless it decomposes"], "rev-vdW-DF2": ["stays unless it decomposes", "stays unless it decomposes", "stays unless it decomposes"], "optB88-vdW": ["stays unless it decomposes", "stays unless it decomposes", "stays unless it decomposes"]}, "SiO₂": {"r²SCAN+rVV10": ["reacts too slowly to stay", "reacts too slowly to stay", "reacts too slowly to stay"], "rev-vdW-DF2": ["reacts too slowly to stay", "reacts too slowly to stay", "reacts too slowly to stay"], "optB88-vdW": ["reacts too slowly to stay", "reacts too slowly to stay", "reacts too slowly to stay"], "HSE06-D3(BJ)": ["reacts too slowly to stay", "reacts too slowly to stay", "reacts too slowly to stay"], "ωB97M-V": ["reacts too slowly to stay", "reacts too slowly to stay", "reacts too slowly to stay"]}}, "log10_of_the_precursor's_uptake_on_Ru(0001)_over_that_on_SiO₂": {"without the inhibitor": {"r²SCAN+rVV10": [0.0, 0.0, 0.0], "rev-vdW-DF2": [0.0, 0.0, 0.1], "optB88-vdW": [0.0, 0.0, 0.0], "spread": [0.0, 0.0, 0.1]}}, "at_250_C": {"the inhibitor": "By r²SCAN+rVV10, on Ru(0001) the inhibitor stays unless it decomposes, and on SiO₂ it reacts too slowly to stay. On Ru(0001) one more molecule would still lower the free energy, by about 0.2 eV, so a real layer may be denser, and may block better. On Ru(0001) no rate is given for the layer's loss by heat. On SiO₂ the inhibitor would react in about 10^4.9 s, so a longer dose or a slightly lower barrier would leave some of it. On SiO₂ the inhibitor's own barrier is rough, as its top is no saddle.", "without the inhibitor": "By r²SCAN+rVV10, on Ru(0001) the precursor binds by 3.0 eV and stays, and is assumed to be taken up at every collision, which is an upper limit, as any barrier on its way in is left out. On SiO₂ the precursor is taken up by reacting (O–H* + AlEt₃ → O–AlEt₂* + C₂H₆), at about 10^4 s⁻¹. Its calculated uptake is within tenfold on the two by all 3 methods. It's over 1 s⁻¹ on both by all 3 methods."}}, "run_times": {"about": "Measured hours of all the calculations that this pair draws on, most of which other records share. A card is a GPU.", "programs": ["dft", "dft", "PET-MAD-S 1.6.0", "simple-dftd3 1.7"], "r²SCAN+rVV10": {"core_hours": 1316.85}, "rev-vdW-DF2": {"core_hours": 149.09}, "optB88-vdW": {"core_hours": 152.69}, "HSE06-D3(BJ)": {"core_hours": 10.71, "card_hours": 0.09}, "ωB97M-V": {"core_hours": 42.3, "card_hours": 0.17}, "searches, and other runs": {"core_hours": 389.96, "card_hours": 0.23}}}